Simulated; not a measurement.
{"formula": "Mg2BrCl3", "space_group": "R-3m", "property": "point defect", "of": {"defect": "interstitial H"}, "method": {"name": "DD-RSH-CAM supercell at one k-point, with the atoms held where r²SCAN+rVV10 left them after a search in PBEsol, and corrected for its size", "program": "VASP 6.6.1, with our DFT code for the band gap and the permittivities, and pydefect 0.10.1 for the correction", "known_error": "Hydrogen's levels were 0.13 eV from measured ones on average in eight semiconductors, though in wide gaps it came out deep where a shallow state is also seen."}, "notes": ["Charges from +1 to −1 were calculated, in a supercell of 48 atoms whose images lie 10.4 Å apart. There, at one mean-value k-point, away from Γ, VASP relaxed eleven defect structures with PBEsol, and then, with r²SCAN+rVV10, the best at each charge that the defect held. A relaxation stops, often at its first step in the second functional, once it is predicted to gain under 4 meV more in the first or 8 meV in the second, and that gain is counted. One that runs out of steps may have up to 50 meV left. The size correction (after Kumagai and Oba) uses a static permittivity of 3.5 to 6.3 by axis.", "Only its likeliest places were calculated, so a lower one may have been missed. Only the nearest neighbours are listed, so longer bonds may be left out.", "The remaining notes are on the crystal's structure and ground state.", "The gap of a halide in r²SCAN+rVV10 is typically 25 to 35% too narrow, by our tests."], "caution": "Some of these results are doubtful; see the notes after them.", "structure": {"cell": {"a": 7.346, "c": 18.01}, "sites": [["Mg", "3a", 0, 0, 0], ["Mg", "9e", 0.5, 0, 0], ["Br", "6c", 0, 0, 0.2459], ["Cl", "18h", 0.1657, 0.8343, 0.5921]], "relaxed_in": "r²SCAN+rVV10", "starting_structure": "a calculated one from the Alexandria database"}, "values": {"host_band_gap_eV": 8.42, "stable_charges": [1, 0, -1], "transition_levels": [{"charges": "+1/0", "above_valence_band_eV": 4.91, "below_conduction_band_eV": 3.51}, {"charges": "0/-1", "above_valence_band_eV": 5.12, "below_conduction_band_eV": 3.3}]}, "ground_state": {"method": "r²SCAN+rVV10", "program": "our DFT code", "energy_above_hull_meV_per_atom": 5, "magnetic_order": "none"}, "notes_on_the_results": {"notes": ["VASP then ran DD-RSH-CAM on three of the defect's structures and on the perfect cell, with the atoms held. Those are the states that were stable in r²SCAN or might become so, and the hybrid hasn't tested any other charge. The valence-band top is the perfect cell's highest level, moved by r²SCAN's step from its k-point to the true top, and the gap of 8.4 eV is DD-RSH-CAM's by our DFT code. DD-RSH-CAM's share of exact exchange falls from 100% at short range to 35% at long range, which is the inverse of the crystal's electronic permittivity, and is half way between at 0.4 Å.", "As the Fermi level rises through the gap, the defect's charge goes from +1 to 0, then −1. (+1/0) lies 4.91 eV above the valence-band top and 3.51 eV below the conduction-band bottom. (0/−1) lies 5.12 eV above the valence-band top and 3.30 eV below the conduction-band bottom.", "Counting from the valence-band top, the study from r²SCAN+rVV10's energies, in HSE06's gap of 6.5 eV, has (+1/0) at 3.69 eV; (0/−1) at 3.90 eV. That puts (+1/0) 2.83 eV and (0/−1) 2.62 eV below HSE06's conduction-band bottom.", "At a charge of +1, it has 1 Cl at 1.37 Å. At a charge of 0, with one unpaired electron and 80% of the atoms' spin on one H, it has 2 Br at 2.53 to 2.64 Å and 4 Cl at 2.67 to 2.77 Å. At a charge of −1, it has 3 Mg at 1.90 Å.", "The charge 0 is stable by only 0.10 eV, which is within this method's error, so it may not be stable at all."]}, "run_times": {"this_property": ["Our DFT code, r²SCAN DFPT permittivity and Born charges with their ground state (12 atoms, 3×3×3 k-mesh, further k-points of its own for the field's response): 24 s on 4 vCPUs (Intel Xeon).", "Our DFT code, RPA@r²SCAN dielectric matrix at one q-point with its ground state (12 atoms, 4 k-points, 1,170 empty bands, 150 eV screening cutoff): 26 s on 16 vCPUs (Intel Xeon).", "Our DFT code, DD-RSH-CAM single point (12 atoms, 25 k-points): 38 s on 16 vCPUs (Intel Xeon).", "Our DFT code, r²SCAN single point, 2 runs (12 atoms): 6 s (3×3×3 k-mesh) and 7 s (5×5×5 k-mesh) on 4 vCPUs.", "Our DFT code, r²SCAN single point with band energies, 3 runs (12 atoms): from 6 s (3×3×3 k-mesh, bands at 3 k-points) to 8 s (4×4×4 k-mesh, bands at 4 k-points) on 4 vCPUs, summing to 22 s.", "Our DFT code, HSE06 single point (12 atoms, 25 k-points): 17 s on 16 vCPUs (Intel Xeon).", "Our DFT code, r²SCAN DFPT Γ-point phonons, permittivity and Born charges with their ground state (12 atoms, 3×3×3 k-mesh, further k-points of its own for the field's response): 21 s on 16 vCPUs (Intel Xeon).", "pydefect, finite-size charge corrections, 13 runs: 2 to 3 s each on 4 vCPUs (AMD EPYC), summing to 27 s.", "Its runs, timed or not, include those on the perfect crystal, and the semilocal search for the defect's structures."]}}